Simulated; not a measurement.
{"material": "amorphous Ti₀.₉Mg₀.₁O₁.₉ on 4H-SiC", "family": "amorphous insulators on GaN and silicon carbide", "design": {"channel": "4H-SiC", "host": "Ti", "guest": "Mg", "share": 0.1, "nitrogen": 0}, "what": "one cell of amorphous Ti₀.₉Mg₀.₁O₁.₉", "formula": "Mg4Ti33O70", "method": "Quenched from the melt with the learned potential PET-MAD, which also gave the vibrations, and relaxed with its cell in r²SCAN (our DFT code). The gap with vibrations is from one snapshot, so its difference from the gap at rest is noisy. A gap is at Γ. It passes over one filled level for every 20 anions, and up to as many empty ones that are spread over fewer than ten atoms. The number of empty levels that are passed over is 2 in r²SCAN, 0 in HSE06, and in dielectric-dependent PBE0 0 at rest and 1 in the snapshot. So those four gaps may not all end on the same level. With no empty level passed over in each, and the same filled ones, the gaps would be 3.25, 4.45, 4.90 and 4.41 eV. Our DFT code is version 0.2.0, and VASP is version 6.6.1, in our patched build r10. PET-MAD gives forces in two ways, as the gradient of its energy and by a quicker direct prediction, which needn't agree with it. This cell was quenched with the gradient, and the glasses in the method's own check against measurements with the direct forces. The optical permittivity is from r²SCAN in VASP.", "check_against_measurements": {"summary": "Barriers for holes were compared with 18 photoemission values from three groups, mostly of simple oxides on GaN. A change of insulator within one group's values was 0.63 eV off, against 1.03 eV for predicting no change, but among the metal oxides alone it was hardly better than predicting no change. Barriers for electrons failed the same check (1.6 eV off, no better than no change), and oxynitrides, the interface's own dipole and the other properties are unchecked.", "properties": {"barrier for holes": {"bar": "missed, with an error in a change of 0.63 eV, where 0.5 was allowed and predicting no change gives 1.03", "least_change_taken_as_resolved": "0.65 eV"}}, "failed": {"barrier for electrons": "an error in a change of 1.63 eV, against a bar of 0.50 and 1.60 for predicting no change"}}, "known_limit": "Against 12 measured cases on GaN and SiC, ten of this method's conduction edges were within about 0.8 eV, as often high as low. MgO's was about 3 eV too low, and that of an oxide of Al and Ti 1.5 eV too high. So a change in the barrier for electrons between insulators was no better than predicting none.", "caveats": ["By our own rule, a cell is partly crystallised if its cations' strongest Bragg peak is over half a perfect crystal's. Glassy ones have 0.15 to 0.4 of it, and some lie between.", "The hybrid's gaps of these glasses can miss those of real films by about 2 eV either way. Silica's is 9.9 eV against a measured 8.9 (Afanas'ev and Stesmans, 2000), and MgO's barriers on GaN are 2.3 eV for holes and 0.1 for electrons, against a measured 1.2 and 2.8 (Supardan and colleagues, 2019)."], "quench_ps": 14.1, "partly_crystallised": false, "density_g_cm3": 3.319, "optical_permittivity_zz": 4.611, "gap_ev": {"r2scan": 3.413, "hse06": 4.45, "dielectric_dependent_pbe0": 4.896, "dielectric_dependent_pbe0_with_vibrations": 4.571}, "cations": {"Mg": {"anions_around": 5.0, "median_bond_angstrom": 2.054}, "Ti": {"anions_around": 5.333, "median_bond_angstrom": 1.909}}, "largest_force_left_ev_angstrom": 0.06, "structure_from_learned_potential": {"lattice_angstrom": [[11.223, 0.0, 0.0], [0.0, 11.223, 0.0], [0.0, 0.0, 11.223]], "sites_fractional": [["Ti", 0.9055, 0.2077, 0.9715], ["O", 0.5567, 0.9517, 0.8022], ["O", 0.4376, 0.914, 0.2524], ["Ti", 0.9217, 0.9405, 0.3943], ["O", 0.544, 0.3166, 0.1332], ["O", 0.8398, 0.2863, 0.8383], ["O", 0.0138, 0.2262, 0.4174], ["Ti", 0.2215, 0.2888, 0.7062], ["O", 0.2404, 0.3965, 0.8255], ["O", 0.0811, 0.7009, 0.4624], ["O", 0.6036, 0.745, 0.8822], ["O", 0.2037, 0.4696, 0.392], ["O", 0.1383, 0.0514, 0.017], ["O", 0.9735, 0.4679, 0.5047], ["Ti", 0.1898, 0.1879, 0.0896], ["Mg", 0.0166, 0.5243, 0.6945], ["Ti", 0.5967, 0.3544, 0.3173], ["O", 0.0096, 0.4656, 0.8677], ["Ti", 0.6475, 0.4393, 0.0764], ["Ti", 0.7424, 0.46, 0.5815], ["O", 0.9597, 0.1413, 0.6423], ["Ti", 0.948, 0.0103, 0.7269], ["Ti", 0.3355, 0.6042, 0.6721], ["O", 0.9557, 0.6876, 0.6573], ["O", 0.7956, 0.3743, 0.0291], ["O", 0.3906, 0.2313, 0.6841], ["O", 0.3871, 0.6082, 0.5155], ["Ti", 0.1409, 0.4159, 0.9551], ["O", 0.4403, 0.1437, 0.909], ["O", 0.6037, 0.4404, 0.6663], ["O", 0.5009, 0.8916, 0.0431], ["O", 0.6697, 0.9825, 0.2168], ["Ti", 0.4857, 0.3707, 0.7412], ["Ti", 0.435, 0.2662, 0.0182], ["O", 0.9235, 0.9783, 0.2353], ["Ti", 0.4301, 0.8464, 0.8836], ["O", 0.0779, 0.3529, 0.663], ["O", 0.4325, 0.5322, 0.7865], ["O", 0.6902, 0.2257, 0.2964], ["Ti", 0.148, 0.1319, 0.3947], ["Mg", 0.7485, 0.6423, 0.3093], ["O", 0.8865, 0.6054, 0.9989], ["Mg", 0.7702, 0.1912, 0.7059], ["Ti", 0.1966, 0.0025, 0.8516], ["Ti", 0.7811, 0.0939, 0.2496], ["Ti", 0.0594, 0.5519, 0.3984], ["O", 0.8275, 0.4992, 0.7238], ["Ti", 0.3526, 0.4457, 0.4472], ["O", 0.3168, 0.0627, 0.3986], ["O", 0.0928, 0.984, 0.4007], ["Ti", 0.5131, 0.6002, 0.9183], ["Ti", 0.8415, 0.4523, 0.8844], ["Ti", 0.4886, 0.1014, 0.7601], ["O", 0.4622, 0.0408, 0.5882], ["Ti", 0.2947, 0.8861, 0.3571], ["O", 0.9691, 0.5796, 0.2638], ["O", 0.5176, 0.5539, 0.0672], ["O", 0.44, 0.293, 0.4196], ["O", 0.2957, 0.9101, 0.9667], ["O", 0.8085, 0.306, 0.5771], ["O", 0.7797, 0.0095, 0.7252], ["O", 0.0932, 0.9139, 0.7598], ["O", 0.2346, 0.8675, 0.5449], ["O", 0.3849, 0.7028, 0.931], ["O", 0.2805, 0.3238, 0.0381], ["O", 0.0556, 0.2798, 0.0167], ["O", 0.6004, 0.2116, 0.7395], ["O", 0.8178, 0.8246, 0.8794], ["O", 0.6894, 0.5436, 0.9259], ["Ti", 0.3839, 0.8856, 0.6053], ["O", 0.9529, 0.8893, 0.5747], ["O", 0.652, 0.4122, 0.4473], ["Ti", 0.7004, 0.8723, 0.7768], ["O", 0.4382, 0.8313, 0.4612], ["O", 0.6857, 0.4819, 0.2268], ["O", 0.1518, 0.1829, 0.2403], ["O", 0.0401, 0.774, 0.1004], ["O", 0.8354, 0.146, 0.0994], ["O", 0.8371, 0.794, 0.3944], ["O", 0.947, 0.0786, 0.8783], ["O", 0.5851, 0.7262, 0.3001], ["O", 0.7693, 0.6022, 0.4928], ["O", 0.7069, 0.7915, 0.6389], ["O", 0.4106, 0.7574, 0.7047], ["O", 0.1427, 0.5393, 0.0556], ["Ti", 0.8337, 0.7416, 0.5543], ["Ti", 0.0882, 0.7793, 0.6069], ["O", 0.5113, 0.3671, 0.9079], ["O", 0.3554, 0.1286, 0.1162], ["O", 0.1878, 0.154, 0.7947], ["O", 0.4517, 0.509, 0.3323], ["Ti", 0.7558, 0.7058, 0.9716], ["O", 0.7165, 0.754, 0.1182], ["Ti", 0.3566, 0.9658, 0.1159], ["Ti", 0.0124, 0.6263, 0.1067], ["Ti", 0.3815, 0.1655, 0.5081], ["Mg", 0.061, 0.9383, 0.1361], ["O", 0.1785, 0.6425, 0.6836], ["O", 0.2241, 0.2113, 0.5338], ["O", 0.3367, 0.4276, 0.6192], ["O", 0.3047, 0.727, 0.311], ["Ti", 0.9695, 0.2913, 0.553], ["O", 0.8169, 0.0544, 0.4133], ["O", 0.2243, 0.9266, 0.2105], ["Ti", 0.589, 0.8526, 0.1834], ["Ti", 0.444, 0.6761, 0.3694], ["O", 0.3369, 0.9649, 0.7651]]}, "structure_after_r2scan": {"lattice_angstrom": [[11.11, -0.031, 0.023], [-0.031, 11.104, -0.145], [0.023, -0.145, 11.345]], "sites_fractional": [["Ti", 0.8952, 0.229, 0.9927], ["O", 0.5582, 0.9529, 0.8059], ["O", 0.4344, 0.9066, 0.2463], ["Ti", 0.9234, 0.9405, 0.396], ["O", 0.5506, 0.3181, 0.1287], ["O", 0.8312, 0.2898, 0.8436], ["O", 0.0091, 0.1971, 0.426], ["Ti", 0.2224, 0.293, 0.7041], ["O", 0.2438, 0.3998, 0.8248], ["O", 0.073, 0.6854, 0.4678], ["O", 0.6046, 0.7409, 0.8795], ["O", 0.1927, 0.4597, 0.3904], ["O", 0.1423, 0.058, 0.0181], ["O", 0.9532, 0.4519, 0.4941], ["Ti", 0.1924, 0.1937, 0.0953], ["Mg", 0.022, 0.5302, 0.7012], ["Ti", 0.592, 0.3583, 0.318], ["O", 0.0137, 0.4624, 0.8662], ["Ti", 0.6511, 0.4449, 0.081], ["Ti", 0.7551, 0.457, 0.5719], ["O", 0.9587, 0.1466, 0.6586], ["Ti", 0.9491, 0.0201, 0.7531], ["Ti", 0.3371, 0.6014, 0.6679], ["O", 0.9528, 0.6925, 0.6634], ["O", 0.8062, 0.3796, 0.035], ["O", 0.3918, 0.2312, 0.681], ["O", 0.3813, 0.6064, 0.5087], ["Ti", 0.1428, 0.4187, 0.9569], ["O", 0.43, 0.1482, 0.9046], ["O", 0.6143, 0.4319, 0.6614], ["O", 0.5044, 0.8901, 0.0401], ["O", 0.6679, 0.9812, 0.2186], ["Ti", 0.4926, 0.3699, 0.7357], ["Ti", 0.4363, 0.2715, 0.0142], ["O", 0.9261, 0.9888, 0.2414], ["Ti", 0.433, 0.8412, 0.8815], ["O", 0.082, 0.3613, 0.6525], ["O", 0.4438, 0.5343, 0.7742], ["O", 0.6837, 0.2265, 0.3032], ["Ti", 0.1531, 0.1241, 0.3928], ["Mg", 0.7533, 0.6443, 0.311], ["O", 0.8895, 0.6075, 0.9939], ["Mg", 0.77, 0.1913, 0.7094], ["Ti", 0.2031, 0.0082, 0.8519], ["Ti", 0.7784, 0.093, 0.2609], ["Ti", 0.0457, 0.5399, 0.3957], ["O", 0.8346, 0.4972, 0.72], ["Ti", 0.3455, 0.4441, 0.4432], ["O", 0.3235, 0.0576, 0.3957], ["O", 0.1091, 0.9665, 0.3888], ["Ti", 0.5153, 0.5921, 0.9174], ["Ti", 0.8422, 0.454, 0.8774], ["Ti", 0.4863, 0.0994, 0.7591], ["O", 0.466, 0.0382, 0.5882], ["Ti", 0.2834, 0.8846, 0.3497], ["O", 0.9593, 0.5776, 0.2624], ["O", 0.5221, 0.5577, 0.0694], ["O", 0.4399, 0.2921, 0.4193], ["O", 0.2991, 0.9107, 0.963], ["O", 0.8048, 0.2953, 0.5749], ["O", 0.7813, 0.0097, 0.7318], ["O", 0.0908, 0.9189, 0.7699], ["O", 0.2303, 0.8645, 0.5505], ["O", 0.3847, 0.6962, 0.925], ["O", 0.2821, 0.3298, 0.0389], ["O", 0.0558, 0.2881, 0.028], ["O", 0.6001, 0.2107, 0.7451], ["O", 0.8203, 0.8286, 0.8807], ["O", 0.6918, 0.541, 0.9245], ["Ti", 0.3847, 0.8827, 0.6011], ["O", 0.9614, 0.8877, 0.5657], ["O", 0.6514, 0.4197, 0.4461], ["Ti", 0.7016, 0.8714, 0.7781], ["O", 0.4317, 0.8298, 0.4537], ["O", 0.6873, 0.4853, 0.2303], ["O", 0.1552, 0.1877, 0.2461], ["O", 0.0315, 0.7786, 0.1093], ["O", 0.8342, 0.154, 0.1128], ["O", 0.8397, 0.7961, 0.3904], ["O", 0.9409, 0.0915, 0.894], ["O", 0.5826, 0.7217, 0.296], ["O", 0.7771, 0.605, 0.4899], ["O", 0.7078, 0.7922, 0.6382], ["O", 0.4155, 0.7572, 0.6987], ["O", 0.1419, 0.5457, 0.0563], ["Ti", 0.8385, 0.7458, 0.554], ["Ti", 0.0883, 0.7787, 0.6055], ["O", 0.5077, 0.3776, 0.9065], ["O", 0.3595, 0.1341, 0.1169], ["O", 0.1848, 0.158, 0.7911], ["O", 0.4459, 0.5033, 0.3273], ["Ti", 0.7576, 0.7082, 0.9698], ["O", 0.7179, 0.7536, 0.1157], ["Ti", 0.3594, 0.9678, 0.1116], ["Ti", 0.008, 0.6284, 0.1095], ["Ti", 0.3857, 0.1629, 0.507], ["Mg", 0.0589, 0.946, 0.1345], ["O", 0.1792, 0.6404, 0.685], ["O", 0.2261, 0.2056, 0.5313], ["O", 0.3352, 0.4261, 0.6135], ["O", 0.2937, 0.723, 0.3078], ["Ti", 0.9684, 0.2807, 0.5561], ["O", 0.8076, 0.0478, 0.419], ["O", 0.2247, 0.9267, 0.1999], ["Ti", 0.5858, 0.8493, 0.1821], ["Ti", 0.4376, 0.6755, 0.3632], ["O", 0.3385, 0.9646, 0.7619]]}, "run_times": ["r²SCAN and HSE06 on the channel's crystal in our DFT code (8 atoms): 8 s on 16 vCPUs (Intel Xeon).", "melt and quench of the insulator on the channel with PET-MAD, 10 runs (279 atoms): 1,366 to 5,157 s each on 16 vCPUs (AMD EPYC).", "r²SCAN relaxation of the stack in our DFT code, 10 runs (375 atoms): 208 to 536 s each on 16 vCPUs (Intel Xeon).", "melt, quench and vibrations of the glass with PET-MAD, on its energy's gradient, 6 runs (107 atoms): 3,519 to 4,189 s each on 4 vCPUs (AMD EPYC).", "r²SCAN relaxation of the glass in our DFT code, 6 runs (107 atoms): 261 to 905 s each on 16 vCPUs (AMD EPYC, Intel Xeon).", "levels of the glass in our DFT code, once with HSE06 and twice with dielectric-dependent PBE0, 6 runs (107 atoms): 332 to 819 s each on 16 vCPUs (AMD EPYC, Intel Xeon)."]}